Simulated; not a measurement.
{"material": "amorphous Ta₀.₈Ti₀.₂O₂.₄ on Si", "family": "amorphous insulators on silicon, germanium and other cubic channels", "design": {"channel": "Si", "host": "Ta", "guest": "Ti", "share": 0.2, "nitrogen": 0}, "what": "one periodic stack of amorphous Ta₀.₈Ti₀.₂O₂.₄ and Si(001), with two interfaces", "formula": "Ta24Ti6O88Si88", "method": "A stack is periodic, with two abrupt interfaces on Si(001), and has no native oxide, interlayer, hydrogen or fixed charge. The insulator has just enough extra anions to take the electrons of the faces' cut bonds. The insulator was melted and quenched between the faces by the learned potential PET-MAD, with every mass set to 25 u, under restraints that keep the channel whole, its back bonds free of anions, the anions apart and the film unpolarised. Then r²SCAN relaxed it for up to about eight steps at one k-point, with the channel's inner planes held, and lined up the two sides by the potentials at their atoms. The insulator's edges are medians over 6 cells of the glass alone, which PET-MAD quenched and r²SCAN relaxed. They are from PBE0 with 1/ε∞ of exact exchange, in one snapshot of PET-MAD's zero-point and 300 K vibrations. The channel's edges are HSE06's at r²SCAN's lattice, with the valence edge raised as spin–orbit coupling raises r²SCAN's. The code is our DFT code, but for the channel's lattice and spin–orbit shift and the glass's ε∞, which are VASP's.", "check_against_measurements": {"summary": "This method failed its check, against internal photoemission from one group on 12 channels and photoemission from seven groups on silicon. Between channels, a change in the insulator's conduction edge over the channel's valence edge was 0.68 eV off (root mean square), where 0.5 was allowed and predicting no change gives 0.70. A change of insulator was 0.69 eV off for electrons, against 0.64, and 0.87 for holes, against 0.92. Without silica, both were about twice as far off as predicting no change. Against internal photoemission, the conduction edges of insulators other than silica lay 0.5 eV too low on silicon, on average, and 0.5 eV too high on germanium. Barriers for holes were 0.7 eV too high on average, and Al₂O₃'s and HfO₂'s on silicon 0.9 to 2.3 eV too high. Nine of the alloy channels weren't compared, SiGe among them. The channel's gap, which the barrier for electrons subtracts, is unchecked, as are the density, the permittivity and the bonds.", "properties": {}}, "caveats": ["The potential feels no long-range field, and it sets where the ions near the interface end up, and so the interface's dipole. Melting eight pairs again in r²SCAN moved their mean barriers by up to 0.7 eV, and the standard errors leave that out.", "A stack has a gap if r²SCAN gives it over 0.3 eV at its one k-point. The others are averaged in, and the mean is unsound if they are the majority.", "By our own rule, a cell is partly crystallised if its cations' strongest Bragg peak is over half a perfect crystal's. Glassy ones have 0.15 to 0.4 of it, and some lie between.", "The hybrid's gaps of these glasses can miss those of real films by about 2 eV either way. Silica's is 9.9 eV against a measured 8.9 (Afanas'ev and Stesmans, 2000)."], "against_photoemission": "This very pair wasn't compared. In the check's Ta₂O₅ on Si, the barrier for holes is 0.53 eV above one group's measured value. This design may miss by another amount.", "this_stack": {"electron_barrier_ev": 0.678, "hole_barrier_ev": 3.646, "r2scan_gap_at_one_k_point_ev": 0.39}, "mean_of_all_stacks": {"electron_barrier_ev": 0.523, "hole_barrier_ev": 3.8, "percent_with_a_gap": 90.0}, "partly_crystallised": false, "strongest_bragg_peak_of_the_cations": 0.258, "mean_atom_of_the_channel_faces": {"bonds_to_insulator_anions": 2.062, "bonds_to_insulator_cations": 0.0, "bonds_along_the_face": 0.0, "share_with_under_four_bonds": 0.0}, "largest_force_left_ev_angstrom": 0.074, "quench_ps": 13.8, "structure_from_learned_potential": {"lattice_angstrom": [[10.88, 0.0, 0.0], [0.0, 10.88, 0.0], [0.0, 0.0, 30.857]], "sites_fractional": [["Si", 0.9786, 0.9734, 0.438], ["Si", 0.2738, 0.2664, 0.4396], ["Si", 0.0029, 0.5287, 0.4449], ["Si", 0.2272, 0.7106, 0.4598], ["Si", 0.5149, 0.0242, 0.4359], ["Si", 0.7213, 0.2218, 0.4354], ["Si", 0.4731, 0.4791, 0.4458], ["Si", 0.7562, 0.7886, 0.4412], ["Si", 0.1186, 0.3798, 0.4021], ["Si", 0.3714, 0.1282, 0.3931], ["Si", 0.1236, 0.8641, 0.3959], ["Si", 0.3649, 0.6297, 0.4027], ["Si", 0.6165, 0.3773, 0.3982], ["Si", 0.8735, 0.121, 0.3953], ["Si", 0.6208, 0.882, 0.3929], ["Si", 0.8614, 0.63, 0.4], ["Si", 0.0008, 0.2524, 0.3545], ["Si", 0.2446, 0.9952, 0.3529], ["Si", 0.9945, 0.7465, 0.353], ["Si", 0.2473, 0.5009, 0.3553], ["Si", 0.5001, 0.2518, 0.3513], ["Si", 0.7508, 0.0006, 0.3502], ["Si", 0.4935, 0.7467, 0.3544], ["Si", 0.7461, 0.4997, 0.3544], ["Si", 0.125, 0.125, 0.3085], ["Si", 0.375, 0.375, 0.3085], ["Si", 0.125, 0.625, 0.3085], ["Si", 0.375, 0.875, 0.3085], ["Si", 0.625, 0.125, 0.3085], ["Si", 0.875, 0.375, 0.3085], ["Si", 0.625, 0.625, 0.3085], ["Si", 0.875, 0.875, 0.3085], ["Si", 0.0, 0.0, 0.2644], ["Si", 0.25, 0.25, 0.2644], ["Si", 0.0, 0.5, 0.2644], ["Si", 0.25, 0.75, 0.2644], ["Si", 0.5, 0.0, 0.2644], ["Si", 0.75, 0.25, 0.2644], ["Si", 0.5, 0.5, 0.2644], ["Si", 0.75, 0.75, 0.2644], ["Si", 0.125, 0.375, 0.2204], ["Si", 0.375, 0.125, 0.2204], ["Si", 0.125, 0.875, 0.2204], ["Si", 0.375, 0.625, 0.2204], ["Si", 0.625, 0.375, 0.2204], ["Si", 0.875, 0.125, 0.2204], ["Si", 0.625, 0.875, 0.2204], ["Si", 0.875, 0.625, 0.2204], ["Si", 0.0, 0.25, 0.1763], ["Si", 0.25, 0.0, 0.1763], ["Si", 0.0, 0.75, 0.1763], ["Si", 0.25, 0.5, 0.1763], ["Si", 0.5, 0.25, 0.1763], ["Si", 0.75, 0.0, 0.1763], ["Si", 0.5, 0.75, 0.1763], ["Si", 0.75, 0.5, 0.1763], ["Si", 0.125, 0.125, 0.1322], ["Si", 0.375, 0.375, 0.1322], ["Si", 0.125, 0.625, 0.1322], ["Si", 0.375, 0.875, 0.1322], ["Si", 0.625, 0.125, 0.1322], ["Si", 0.875, 0.375, 0.1322], ["Si", 0.625, 0.625, 0.1322], ["Si", 0.875, 0.875, 0.1322], ["Si", 0.0047, 0.0, 0.0878], ["Si", 0.2495, 0.2474, 0.0883], ["Si", 0.003, 0.4993, 0.0882], ["Si", 0.2473, 0.751, 0.0889], ["Si", 0.5047, 0.9989, 0.0882], ["Si", 0.753, 0.2454, 0.0879], ["Si", 0.5052, 0.4997, 0.0888], ["Si", 0.7491, 0.7477, 0.0878], ["Si", 0.1273, 0.3737, 0.0439], ["Si", 0.3777, 0.1228, 0.0455], ["Si", 0.1306, 0.878, 0.0428], ["Si", 0.3788, 0.6295, 0.0478], ["Si", 0.6321, 0.3749, 0.0448], ["Si", 0.8836, 0.1252, 0.0432], ["Si", 0.6284, 0.8749, 0.0429], ["Si", 0.8765, 0.6224, 0.0447], ["Si", 0.9864, 0.2708, 0.998], ["Si", 0.2767, 0.985, 0.9987], ["Si", 0.984, 0.7664, 0.0029], ["Si", 0.2821, 0.4796, 0.0062], ["Si", 0.4822, 0.2707, 0.0047], ["Si", 0.7831, 0.9745, 0.0014], ["Si", 0.4767, 0.7712, 0.0019], ["Si", 0.7766, 0.4764, 0.0001], ["O", 0.7503, 0.4928, 0.5571], ["O", 0.4609, 0.9583, 0.4808], ["O", 0.0433, 0.6998, 0.9607], ["Ta", 0.4712, 0.241, 0.7664], ["O", 0.4857, 0.3936, 0.8017], ["Ti", 0.6352, 0.0465, 0.8159], ["O", 0.6756, 0.7834, 0.4867], ["O", 0.4794, 0.072, 0.7884], ["Ta", 0.1362, 0.1339, 0.9079], ["O", 0.5671, 0.6156, 0.8074], ["O", 0.4952, 0.5195, 0.8882], ["O", 0.5296, 0.2132, 0.9586], ["Ta", 0.3956, 0.5666, 0.8351], ["O", 0.8802, 0.3732, 0.9877], ["Ta", 0.2072, 0.0149, 0.4994], ["O", 0.3719, 0.3705, 0.4555], ["Ta", 0.1273, 0.2074, 0.771], ["O", 0.7153, 0.5308, 0.9567], ["Ta", 0.8955, 0.7758, 0.7386], ["O", 0.4677, 0.1977, 0.6087], ["Ti", 0.4144, 0.6032, 0.5353], ["O", 0.3256, 0.9002, 0.7914], ["O", 0.6668, 0.6289, 0.6326], ["O", 0.8774, 0.4409, 0.6374], ["O", 0.8702, 0.8792, 0.4541], ["O", 0.8816, 0.868, 0.9874], ["O", 0.3552, 0.5443, 0.5863], ["Ta", 0.9515, 0.9659, 0.8329], ["O", 0.308, 0.5509, 0.7833], ["O", 0.9623, 0.3143, 0.5604], ["O", 0.9071, 0.9176, 0.7757], ["O", 0.7458, 0.5977, 0.8707], ["O", 0.0928, 0.8573, 0.8302], ["O", 0.1359, 0.4468, 0.6154], ["Ti", 0.562, 0.8683, 0.5176], ["Ta", 0.5649, 0.6978, 0.678], ["Ta", 0.6156, 0.6144, 0.9141], ["O", 0.3553, 0.385, 0.6572], ["O", 0.4817, 0.7549, 0.5472], ["O", 0.7596, 0.4246, 0.7823], ["Ta", 0.082, 0.4384, 0.8456], ["O", 0.2247, 0.0577, 0.957], ["O", 0.5801, 0.8603, 0.6504], ["O", 0.3012, 0.2244, 0.778], ["O", 0.8619, 0.0229, 0.6823], ["O", 0.0736, 0.0992, 0.8116], ["Ta", 0.8276, 0.2652, 0.8008], ["Ta", 0.612, 0.491, 0.7664], ["O", 0.9873, 0.6339, 0.7314], ["Ta", 0.8376, 0.3736, 0.5256], ["O", 0.3746, 0.7298, 0.8457], ["Ti", 0.0043, 0.3496, 0.6171], ["O", 0.3816, 0.3753, 0.9918], ["O", 0.4456, 0.1704, 0.7078], ["Ta", 0.4367, 0.9271, 0.7455], ["Ta", 0.153, 0.5779, 0.7513], ["O", 0.6254, 0.3674, 0.639], ["O", 0.1195, 0.3781, 0.7837], ["Ta", 0.4852, 0.2894, 0.6638], ["O", 0.0046, 0.0399, 0.8899], ["O", 0.2161, 0.0189, 0.5551], ["Ta", 0.2548, 0.87, 0.8478], ["O", 0.6784, 0.0989, 0.6386], ["O", 0.7673, 0.8, 0.6975], ["O", 0.5818, 0.0693, 0.871], ["O", 0.0203, 0.5225, 0.8965], ["Ta", 0.7155, 0.7419, 0.8369], ["O", 0.7871, 0.2793, 0.4781], ["O", 0.1927, 0.7016, 0.6452], ["O", 0.3781, 0.8776, 0.986], ["O", 0.2569, 0.0225, 0.8744], ["O", 0.6507, 0.2132, 0.7876], ["O", 0.0337, 0.8723, 0.7072], ["O", 0.9357, 0.4754, 0.4892], ["O", 0.5148, 0.523, 0.4946], ["O", 0.7352, 0.0341, 0.9558], ["Ta", 0.2638, 0.543, 0.6411], ["O", 0.716, 0.2521, 0.5585], ["O", 0.6185, 0.123, 0.4541], ["O", 0.1542, 0.2786, 0.8749], ["O", 0.8437, 0.8476, 0.8577], ["O", 0.5065, 0.7779, 0.7329], ["O", 0.2106, 0.7302, 0.7342], ["O", 0.5279, 0.6918, 0.962], ["O", 0.9355, 0.2323, 0.7578], ["O", 0.8131, 0.096, 0.8267], ["O", 0.6313, 0.8858, 0.8081], ["O", 0.9293, 0.3452, 0.8403], ["O", 0.6115, 0.0004, 0.7272], ["O", 0.2408, 0.5414, 0.9604], ["Ta", 0.1469, 0.6219, 0.9191], ["Ti", 0.7274, 0.4843, 0.6167], ["O", 0.7418, 0.2635, 0.9027], ["O", 0.2897, 0.6333, 0.5008], ["O", 0.0161, 0.2019, 0.6441], ["O", 0.2447, 0.5225, 0.8696], ["O", 0.1369, 0.9582, 0.6427], ["Ta", 0.0328, 0.0516, 0.6748], ["Ta", 0.6475, 0.1455, 0.9206], ["Ta", 0.6166, 0.1408, 0.5851], ["O", 0.2475, 0.1803, 0.4818], ["O", 0.6432, 0.5838, 0.7173], ["O", 0.3258, 0.929, 0.7007], ["O", 0.0456, 0.2184, 0.9537], ["O", 0.1334, 0.122, 0.7181], ["O", 0.2317, 0.8481, 0.4812], ["Ta", 0.6979, 0.9609, 0.6793], ["O", 0.6136, 0.995, 0.5539], ["O", 0.4185, 0.6258, 0.6667], ["O", 0.5424, 0.3658, 0.724], ["O", 0.0379, 0.0269, 0.4834], ["Ti", 0.1889, 0.8288, 0.684], ["O", 0.0715, 0.5805, 0.8113], ["O", 0.2097, 0.7704, 0.8995], ["O", 0.0935, 0.6413, 0.4591], ["O", 0.6038, 0.7701, 0.8861], ["O", 0.7992, 0.7007, 0.7832], ["O", 0.1911, 0.4976, 0.6996]]}, "structure_after_r2scan": {"lattice_angstrom": [[10.88, 0.0, 0.0], [0.0, 10.88, 0.0], [0.0, 0.0, 30.857]], "sites_fractional": [["Si", 0.9723, 0.9773, 0.4342], ["Si", 0.2744, 0.2615, 0.4393], ["Si", 0.0103, 0.5309, 0.4423], ["Si", 0.2231, 0.7308, 0.4551], ["Si", 0.5203, 0.0178, 0.4345], ["Si", 0.7209, 0.2222, 0.4346], ["Si", 0.4703, 0.4766, 0.444], ["Si", 0.7592, 0.7829, 0.438], ["Si", 0.1223, 0.3784, 0.4015], ["Si", 0.3724, 0.1233, 0.3935], ["Si", 0.1255, 0.8643, 0.3977], ["Si", 0.3661, 0.6302, 0.4033], ["Si", 0.6168, 0.3775, 0.398], ["Si", 0.8713, 0.1253, 0.3935], ["Si", 0.6224, 0.8772, 0.391], ["Si", 0.8651, 0.6271, 0.3982], ["Si", 0.0022, 0.2541, 0.3536], ["Si", 0.244, 0.994, 0.3527], ["Si", 0.9961, 0.7486, 0.3526], ["Si", 0.2496, 0.5018, 0.3551], ["Si", 0.4997, 0.2502, 0.3515], ["Si", 0.7503, 0.0006, 0.3493], ["Si", 0.4925, 0.7438, 0.3535], ["Si", 0.7464, 0.4985, 0.3536], ["Si", 0.125, 0.125, 0.3085], ["Si", 0.375, 0.375, 0.3085], ["Si", 0.125, 0.625, 0.3085], ["Si", 0.375, 0.875, 0.3085], ["Si", 0.625, 0.125, 0.3085], ["Si", 0.875, 0.375, 0.3085], ["Si", 0.625, 0.625, 0.3085], ["Si", 0.875, 0.875, 0.3085], ["Si", 0.0, 0.0, 0.2644], ["Si", 0.25, 0.25, 0.2644], ["Si", 0.0, 0.5, 0.2644], ["Si", 0.25, 0.75, 0.2644], ["Si", 0.5, 0.0, 0.2644], ["Si", 0.75, 0.25, 0.2644], ["Si", 0.5, 0.5, 0.2644], ["Si", 0.75, 0.75, 0.2644], ["Si", 0.125, 0.375, 0.2204], ["Si", 0.375, 0.125, 0.2204], ["Si", 0.125, 0.875, 0.2204], ["Si", 0.375, 0.625, 0.2204], ["Si", 0.625, 0.375, 0.2204], ["Si", 0.875, 0.125, 0.2204], ["Si", 0.625, 0.875, 0.2204], ["Si", 0.875, 0.625, 0.2204], ["Si", 0.0, 0.25, 0.1763], ["Si", 0.25, 0.0, 0.1763], ["Si", 0.0, 0.75, 0.1763], ["Si", 0.25, 0.5, 0.1763], ["Si", 0.5, 0.25, 0.1763], ["Si", 0.75, 0.0, 0.1763], ["Si", 0.5, 0.75, 0.1763], ["Si", 0.75, 0.5, 0.1763], ["Si", 0.125, 0.125, 0.1322], ["Si", 0.375, 0.375, 0.1322], ["Si", 0.125, 0.625, 0.1322], ["Si", 0.375, 0.875, 0.1322], ["Si", 0.625, 0.125, 0.1322], ["Si", 0.875, 0.375, 0.1322], ["Si", 0.625, 0.625, 0.1322], ["Si", 0.875, 0.875, 0.1322], ["Si", 0.0047, 0.9995, 0.0878], ["Si", 0.2523, 0.2452, 0.0877], ["Si", 0.0044, 0.4982, 0.0882], ["Si", 0.2479, 0.7498, 0.0887], ["Si", 0.5056, 0.9987, 0.0876], ["Si", 0.753, 0.2455, 0.0877], ["Si", 0.5065, 0.4983, 0.0888], ["Si", 0.7484, 0.7487, 0.0874], ["Si", 0.1283, 0.371, 0.0435], ["Si", 0.3822, 0.1226, 0.0433], ["Si", 0.1304, 0.8773, 0.0424], ["Si", 0.3803, 0.6274, 0.0477], ["Si", 0.6335, 0.3747, 0.0437], ["Si", 0.8837, 0.1252, 0.0428], ["Si", 0.6285, 0.8763, 0.041], ["Si", 0.8776, 0.6227, 0.0452], ["Si", 0.9883, 0.2675, 0.9974], ["Si", 0.2791, 0.9809, 0.999], ["Si", 0.9797, 0.7697, 0.0034], ["Si", 0.2848, 0.4755, 0.0071], ["Si", 0.4871, 0.2716, 0.0015], ["Si", 0.7831, 0.9794, 0.9996], ["Si", 0.4772, 0.7684, 0.0014], ["Si", 0.7827, 0.475, 0.0008], ["O", 0.764, 0.4818, 0.5559], ["O", 0.4802, 0.9429, 0.4791], ["O", 0.0345, 0.6995, 0.9605], ["Ta", 0.4677, 0.2269, 0.7652], ["O", 0.4834, 0.3798, 0.8021], ["Ti", 0.6373, 0.0353, 0.8182], ["O", 0.6854, 0.7706, 0.4848], ["O", 0.4835, 0.058, 0.7872], ["Ta", 0.1397, 0.1261, 0.9082], ["O", 0.5727, 0.6054, 0.8073], ["O", 0.5098, 0.5072, 0.8893], ["O", 0.5427, 0.2262, 0.9536], ["Ta", 0.4019, 0.5533, 0.8391], ["O", 0.8819, 0.3697, 0.9851], ["Ta", 0.1777, 0.0231, 0.5026], ["O", 0.3719, 0.3661, 0.4554], ["Ta", 0.1148, 0.1982, 0.7693], ["O", 0.7261, 0.5328, 0.9566], ["Ta", 0.9125, 0.7623, 0.7374], ["O", 0.4884, 0.2005, 0.6025], ["Ti", 0.4136, 0.6071, 0.5316], ["O", 0.3497, 0.8694, 0.7957], ["O", 0.7107, 0.6113, 0.6342], ["O", 0.9013, 0.4112, 0.6337], ["O", 0.8696, 0.8777, 0.4502], ["O", 0.8791, 0.8704, 0.9852], ["O", 0.3566, 0.5426, 0.5836], ["Ta", 0.9609, 0.9513, 0.8319], ["O", 0.3193, 0.5481, 0.7856], ["O", 0.9926, 0.3106, 0.5526], ["O", 0.9286, 0.9058, 0.7731], ["O", 0.7511, 0.5894, 0.8696], ["O", 0.1048, 0.8451, 0.8302], ["O", 0.1546, 0.4349, 0.6165], ["Ti", 0.5784, 0.8602, 0.517], ["Ta", 0.5972, 0.6735, 0.6777], ["Ta", 0.6224, 0.6118, 0.9151], ["O", 0.3718, 0.3685, 0.6548], ["O", 0.4933, 0.7505, 0.5464], ["O", 0.7572, 0.4122, 0.7903], ["Ta", 0.0935, 0.4303, 0.8468], ["O", 0.2285, 0.0524, 0.9564], ["O", 0.6023, 0.8377, 0.6481], ["O", 0.2971, 0.2103, 0.7704], ["O", 0.8775, 0.9892, 0.663], ["O", 0.0842, 0.0835, 0.8101], ["Ta", 0.8199, 0.258, 0.8137], ["Ta", 0.6147, 0.4744, 0.7681], ["O", 0.0002, 0.6174, 0.7314], ["Ta", 0.8536, 0.3676, 0.5234], ["O", 0.3851, 0.7137, 0.8532], ["Ti", 0.03, 0.3298, 0.6102], ["O", 0.383, 0.3737, 0.9889], ["O", 0.463, 0.1575, 0.706], ["Ta", 0.4649, 0.8984, 0.7512], ["Ta", 0.1668, 0.5658, 0.7525], ["O", 0.6433, 0.3602, 0.6425], ["O", 0.1268, 0.3683, 0.7849], ["Ta", 0.5031, 0.273, 0.6616], ["O", 0.0091, 0.0317, 0.8881], ["O", 0.1659, 0.0323, 0.5583], ["Ta", 0.2648, 0.8579, 0.8503], ["O", 0.672, 0.0945, 0.6433], ["O", 0.783, 0.7839, 0.6975], ["O", 0.5792, 0.0508, 0.8745], ["O", 0.0253, 0.5193, 0.8958], ["Ta", 0.7189, 0.7269, 0.8348], ["O", 0.7822, 0.2748, 0.4794], ["O", 0.2269, 0.692, 0.6483], ["O", 0.3773, 0.8723, 0.9844], ["O", 0.2632, 0.0129, 0.8742], ["O", 0.6484, 0.1996, 0.7919], ["O", 0.0463, 0.8572, 0.7019], ["O", 0.94, 0.4718, 0.4852], ["O", 0.5135, 0.5226, 0.4927], ["O", 0.7442, 0.0474, 0.9531], ["Ta", 0.2874, 0.5289, 0.6404], ["O", 0.7501, 0.243, 0.5646], ["O", 0.6206, 0.1203, 0.4519], ["O", 0.1656, 0.2678, 0.8747], ["O", 0.8503, 0.8332, 0.8541], ["O", 0.5302, 0.7516, 0.7307], ["O", 0.2177, 0.7224, 0.7374], ["O", 0.5281, 0.6889, 0.9609], ["O", 0.9289, 0.2279, 0.7687], ["O", 0.8148, 0.0713, 0.8261], ["O", 0.6239, 0.8739, 0.8055], ["O", 0.9421, 0.3388, 0.8454], ["O", 0.6309, 0.9807, 0.7268], ["O", 0.2371, 0.5395, 0.9621], ["Ta", 0.1417, 0.6205, 0.9221], ["Ti", 0.7526, 0.4632, 0.6157], ["O", 0.7381, 0.2508, 0.8799], ["O", 0.2966, 0.6519, 0.4968], ["O", 0.0398, 0.1767, 0.6334], ["O", 0.2528, 0.509, 0.8711], ["O", 0.1793, 0.9485, 0.6451], ["Ta", 0.0473, 0.0311, 0.6669], ["Ta", 0.6543, 0.1497, 0.9157], ["Ta", 0.6388, 0.1326, 0.5855], ["O", 0.2434, 0.1766, 0.4819], ["O", 0.6671, 0.5595, 0.7189], ["O", 0.3509, 0.913, 0.7077], ["O", 0.0449, 0.2126, 0.9524], ["O", 0.1061, 0.1175, 0.7155], ["O", 0.2242, 0.8622, 0.4845], ["Ta", 0.7101, 0.9438, 0.6764], ["O", 0.6348, 0.9886, 0.5535], ["O", 0.4548, 0.5983, 0.6628], ["O", 0.5447, 0.3539, 0.7254], ["O", 0.0162, 0.0386, 0.4809], ["Ti", 0.2128, 0.8186, 0.6865], ["O", 0.0819, 0.5712, 0.8119], ["O", 0.2119, 0.7637, 0.9013], ["O", 0.0976, 0.6427, 0.4587], ["O", 0.6162, 0.7659, 0.8855], ["O", 0.8085, 0.6958, 0.7818], ["O", 0.2142, 0.4897, 0.701]]}, "definitions": "The barrier for holes is the channel's valence edge less the insulator's, and that for electrons is the insulator's conduction edge less the channel's. By our own rule, the glass's valence edge passes over one filled level for every 20 anions, which in oxides usually puts it 0.2 to 0.7 eV under the highest, and with nitrogen can put it further. Its conduction edge passes over up to as many empty levels that are spread over fewer than ten atoms.", "run_times": ["r²SCAN and HSE06 on the channel's crystal in our DFT code (8 atoms): 26 s on 16 vCPUs (Intel Xeon).", "melt, quench and vibrations of the glass with PET-MAD, 6 runs (102 atoms): 1,696 to 1,771 s each on 4 vCPUs (AMD EPYC).", "r²SCAN relaxation of the glass in our DFT code, 6 runs (102 atoms): 335 to 1,285 s each on 16 vCPUs (AMD EPYC, Intel Xeon).", "levels of the glass in our DFT code, once with HSE06 and twice with dielectric-dependent PBE0, 6 runs (102 atoms): 290 to 463 s each on 16 vCPUs (AMD EPYC, Intel Xeon).", "melt and quench of the insulator on the channel with PET-MAD, 10 runs (206 atoms): 514 to 910 s each on 16 vCPUs (AMD EPYC, Intel Xeon).", "r²SCAN relaxation of the stack in our DFT code, 10 runs (206 atoms): 145 to 740 s each on 16 vCPUs (AMD EPYC, Intel Xeon)."]}